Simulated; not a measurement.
{"kind": "a ferroelectric domain wall in a random alloy", "material": "Al₀.₆₃₀Sc₀.₃₇₀N", "phase": "wurtzite (P6₃mc), whose non-polar parent has flat hexagonal layers. That phase is assumed, and needn't be the stable one, nor switch in practice", "condition": "on its own relaxed lattice", "wall": "180° wall on (10-10), the zigzag inversion boundary IDB*", "method": "Plane-wave PAW DFT at 0 K, with no applied field and no zero-point energy, in the DFT code, whose builds are named with the runs below. The main method is r²SCAN+rVV10, on whose forces the structures were relaxed. The periodic cell has 216 sites and two walls, and is 26 Å long. It holds one random arrangement (number 3), with the guests spread evenly over the planes, and its lattice is the single domain's, relaxed in the host's shape. The wall's energy is the mean of four walls, from two cells in which the domains have changed places, so that the alloy's local preference for either domain cancels. One wall was then put at four places, 2.8 Å apart, which climbing elastic bands join, with the wall held flat, so that all the rows of atoms in one plane reverse together. A wall that moves row by row meets lower barriers. The learned potential PET-MAD proposed starts and steps. It relaxed 6 shaken copies of each single domain, 11 of each place of the wall and several starting paths for each band, and DFT tried the lowest. A copy of a single domain in which a row had reversed wasn't counted, though in a rich alloy one can be lower. The values in r²SCAN, PBEsol, LDA and HSE06 are single points on the main method's structures, stretched as each one's lattice of the pure host is, which tend to agree better than separate relaxations would. In a rich alloy the pure host's stretch leaves the other methods under stress. The DFT code's energies are on a shifted 2×2×1 k-mesh, at a cutoff of 540 eV (510 in HSE06). Its search for lower electronic states was on for each of those points, which were closed shells, without spin.", "numerical_checks": "One arrangement in a small cell is only a sample. Along one series of AlScN the wall's energy strayed from a smooth trend by up to about 20%. Barriers hold only for the cell that is named, since in AlN eight lone defects' effects on one changed by 100% of their mean size, on average, in a cell of twice the area.", "series": ["The 180° wall on (10-10), the zigzag inversion boundary IDB*, in AlN alloyed with Sc, in arrangement 3, changing the share of its Al that is replaced", "The 180° wall on (10-10), the zigzag inversion boundary IDB*, in AlN with about 38% of its Al replaced, in arrangement 3, changing the guests"], "lab_check": "No measured barrier or binding energy was found, nor any directly measured wall energy, so those are unchecked. The main method met five of six marks on walls' structure and gap, which were set beforehand. At GaN's (10-10) wall one domain's Ga layers lie 7.5 pm along c from the other's N layers, against a measured 8 ± 1 (7% less), and the wall expands by 4.7 pm, against 0 ± 4, which is the miss (1.7% of the planes' spacing; Labat et al., doi:10.1021/acsnano.5b03857). That plane is lower than (11-20), as is seen. The gap there is unchanged within 0.4%, where luminescence suggests a fall of 0.55% (arXiv:1607.04036). That met its mark only barely, so small changes of a gap shouldn't be trusted. In GaN with 31% Sc, the steps between facing columns are 2% larger for the metals, and 15% smaller for N, than those imaged in a film that its authors modelled at that share (arXiv:2312.08645).", "wall_energy_mJ_per_m2": {"r²SCAN+rVV10": 194, "r²SCAN": 187, "PBEsol": 179, "LDA": 188, "HSE06": 183}, "mean_barrier_of_the_three_steps_in_both_directions_mJ_per_m2": {"r²SCAN+rVV10": 278, "r²SCAN": 279, "PBEsol": 247, "LDA": 259, "HSE06": 273}, "agreement": "The methods agree on the sign of the wall's energy, and span 8% of the largest value. The methods agree on the sign of the mean barrier to one step of the wall, and span 11% of the largest value.", "frame": "The wall lies in the xy plane, with the domain A above it and B below, and a step moves it upwards, so that B grows. From the non-polar parent, A's cations are shifted against its anions towards +x, and B's towards −x, and at a 90° wall both towards +z as well. A row is a line of atoms along x.", "steps": [{"band": 1, "cations_in_the_rows_that_reverse": {"Al": 8, "Sc": 4}, "barrier_upwards_and_downwards_eV": {"r²SCAN+rVV10": [1.473, 1.546], "r²SCAN": [1.478, 1.548], "PBEsol": [1.334, 1.385], "LDA": [1.384, 1.44], "HSE06": [1.43, 1.509]}}, {"band": 2, "cations_in_the_rows_that_reverse": {"Sc": 4, "Al": 8}, "barrier_upwards_and_downwards_eV": {"r²SCAN+rVV10": [1.808, 2.068], "r²SCAN": [1.818, 2.08], "PBEsol": [1.595, 1.839], "LDA": [1.643, 1.884], "HSE06": [1.777, 2.056]}}, {"band": 3, "cations_in_the_rows_that_reverse": {"Al": 7, "Sc": 5}, "barrier_upwards_and_downwards_eV": {"r²SCAN+rVV10": [1.544, 1.74], "r²SCAN": [1.563, 1.75], "PBEsol": [1.399, 1.564], "LDA": [1.436, 1.622], "HSE06": [1.521, 1.697]}}], "in_r²SCAN+rVV10": {"lattice_Å": {"a": 3.288, "c": 4.962}, "shift_between_the_domains_as_a_share_of_the_pure_host's": 0.846, "wall's_area_in_the_cell_Å2": 97.9, "pure_host's_wall_energy_mJ_per_m2": 257, "bonds_and_charges": {"about": "An ion's neighbours are the counter-ions within 1.27 times the mean of its three shortest bonds.", "in_a_single_domain": {"Sc": {"ions_by_number_of_neighbours": {"4": 39, "5": 1}, "shortest_mean_longest_bond_Å": [2.003, 2.085, 2.64], "least_and_most_Bader_charge": [1.86, 1.9]}, "N": {"least_and_most_Bader_charge": [-2.5, -1.8]}, "Al": {"ions_by_number_of_neighbours": {"4": 68}, "shortest_mean_longest_bond_Å": [1.845, 1.91, 2.026], "least_and_most_Bader_charge": [2.48, 2.5]}}, "within_2.9_Å_of_the_walls": {"Sc": {"ions_by_number_of_neighbours": {"4": 15, "5": 2}, "shortest_mean_longest_bond_Å": [2.004, 2.093, 2.596], "least_and_most_Bader_charge": [1.86, 1.9]}, "N": {"least_and_most_Bader_charge": [-2.5, -1.99]}, "Al": {"ions_by_number_of_neighbours": {"4": 31}, "shortest_mean_longest_bond_Å": [1.835, 1.908, 2.027], "least_and_most_Bader_charge": [2.48, 2.5]}}}}, "gap_on_the_k-mesh,_which_misses_Γ,_in_a_single_domain_and_with_the_walls_eV": {"r²SCAN+rVV10": [3.82, 3.71], "HSE06": [4.74, 4.62]}, "structure_in_r²SCAN+rVV10": {"about": "The atoms within 2.9 Å of the plane where the domains were joined, in Å.", "cell": [[9.923, 0.0, 0.0], [0.0, 9.864, 0.0], [-0.106, 1.509, 25.663]], "atoms": ["Al -0.316 6.437 -1.932", "N 2.722 6.594 -1.832", "Sc -0.124 0.115 -1.984", "N 2.647 -0.163 -2.018", "Al -0.392 3.355 -1.846", "N 2.792 3.460 -1.858", "Al 4.632 6.646 -1.867", "N 7.726 6.372 -2.001", "Al 4.592 -0.103 -1.914", "N 7.722 0.208 -1.858", "Sc 4.828 3.357 -1.899", "N 7.566 3.275 -1.730", "Al 2.095 8.188 -1.032", "N 0.119 8.087 -1.110", "Sc 2.466 1.654 -0.934", "N 0.366 1.850 -1.076", "Al 2.165 4.959 -0.976", "N 0.224 4.926 -0.971", "Sc 7.343 8.220 -1.042", "N 5.187 8.235 -0.977", "Al 7.069 1.646 -0.913", "N 5.055 1.474 -0.919", "Al 7.116 4.943 -0.974", "N 5.213 5.141 -0.949", "Sc 0.100 8.266 0.985", "N 2.220 8.410 0.855", "Sc 0.188 1.706 0.950", "N 2.277 1.629 1.122", "Al 0.314 4.930 0.939", "N 2.243 4.827 0.935", "Al 5.329 8.297 0.949", "N 7.300 8.361 1.022", "Al 5.228 1.598 0.976", "N 7.194 1.667 0.985", "Al 5.263 4.962 0.918", "N 7.161 4.826 0.893", "Al 2.782 9.888 1.922", "N -0.345 9.956 2.097", "Al 2.808 3.256 1.842", "N -0.342 3.441 1.800", "Sc 2.755 6.649 1.814", "N -0.158 6.467 1.925", "Al 7.709 9.963 1.939", "N 4.697 9.865 1.903", "Al 7.713 3.318 1.821", "N 4.698 3.292 1.664", "Sc 7.625 6.503 1.946", "N 4.916 6.637 1.870"]}, "run_times": ["r²SCAN+rVV10 relaxation of the unit cell, with starts or steps proposed by the learned potential PET-MAD, and its Berry phases (4 atoms): 26 s on 8 vCPUs (AMD EPYC).", "r²SCAN+rVV10 relaxations and elastic bands of a clean wall in the DFT code, with starts or steps proposed by the learned potential PET-MAD (36 atoms): 259 s on 8 vCPUs (AMD EPYC).", "r²SCAN+rVV10 single points, with a search for lower electronic states (36 atoms): 39 s on 8 vCPUs (AMD EPYC).", "r²SCAN+rVV10 relaxations of the alloy's two single domains, in the DFT code, with starts or steps proposed by the learned potential PET-MAD (216 atoms): 513 s on 16 vCPUs (AMD EPYC).", "r²SCAN+rVV10 relaxations of the alloy with the wall at one place, in the DFT code, with starts or steps proposed by the learned potential PET-MAD, 5 runs (216 atoms): 242 to 431 s each on 16 vCPUs (AMD EPYC).", "r²SCAN+rVV10 elastic bands of one step of the wall, in the DFT code, with starts or steps proposed by the learned potential PET-MAD, 3 runs (216 atoms): 1,103 to 1,836 s each on 16 vCPUs (AMD EPYC).", "r²SCAN+rVV10 single points, with a search for lower electronic states (216 atoms): 1,807 s on 16 vCPUs (AMD EPYC).", "r²SCAN relaxation of the unit cell, with starts or steps proposed by the learned potential PET-MAD, and its Berry phases (4 atoms): 22 s on 8 vCPUs (AMD EPYC).", "r²SCAN single points, with a search for lower electronic states (216 atoms): 2,000 s on 16 vCPUs (Intel Xeon).", "PBEsol relaxation of the unit cell, with starts or steps proposed by the learned potential PET-MAD, and its Berry phases (4 atoms): 20 s on 8 vCPUs (AMD EPYC).", "PBEsol single points, with a search for lower electronic states (216 atoms): 568 s on 16 vCPUs (Intel Xeon).", "LDA relaxation of the unit cell, with starts or steps proposed by the learned potential PET-MAD, and its Berry phases (4 atoms): 17 s on 8 vCPUs (AMD EPYC).", "LDA single points, with a search for lower electronic states (216 atoms): 512 s on 16 vCPUs (Intel Xeon).", "HSE06 relaxation of the unit cell, with starts or steps proposed by the learned potential PET-MAD (4 atoms): 19 s on 8 vCPUs (AMD EPYC).", "HSE06 single points, with a search for lower electronic states (216 atoms): 149 s on one H200."]}